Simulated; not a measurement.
{"material": "amorphous W₇₀B₁₇Si₁₃", "nominal_atomic_percent": {"B": 17.0, "Si": 13.0, "W": 70.0}, "how_its_cells_were_made": "The learned potential PET-MAD-S 1.6 cooled 6 melts of about 100 atoms (starting temperature 4500 K) at 120 K/ps, with its pressure corrected to DFT's, to 45% of their starting temperature, and then to 300 K in a few ps. VASP, in r²SCAN at one k-point, without spin, then relaxed each glass's atoms and volume at 0 K. So fast a quench leaves more disorder than a real glass has, and the composition may really crystallise or unmix.", "cell": "Number 1 of 6. One cell's values scatter about the glass's.", "atoms_in_the_cell": {"B": 16, "Si": 13, "W": 68}, "structure": {"method": "A learned potential's quench, relaxed in r²SCAN by VASP.", "cubic_cell_side_angstrom": 11.103, "positions_angstrom": {"B": [[1.93, 7.88, 9.66], [10.86, 1.36, 10.54], [7.48, 2.12, 10.33], [1.88, 5.56, 7.36], [2.45, 5.02, 5.69], [2.13, 8.63, 4.05], [2.9, 8.33, 2.32], [2.25, 11.05, 9.64], [10.33, 9.49, 0.79], [10.33, 8.98, 7.31], [2.45, 1.11, 4.34], [7.23, 5.84, 6.39], [10.2, 2.39, 7.1], [10.23, 2.15, 2.41], [4.95, 10.42, 3.16], [5.34, 4.93, 1.04]], "Si": [[7.94, 7.1, 10.85], [2.3, 3.18, 10.01], [8.49, 8.48, 4.4], [8.76, 0.54, 4.56], [8.89, 3.65, 0.73], [4.04, 9.02, 6.92], [6.17, 1.73, 4.41], [0.64, 5.87, 1.11], [7.93, 6.3, 8.41], [1.39, 4.11, 4.15], [3.07, 0.09, 7.62], [10.46, 6.76, 3.86], [4.79, 2.06, 6.74]], "W": [[2.64, 10.53, 2.81], [7.88, 1.65, 6.59], [10.42, 4.52, 2.66], [0.14, 0.29, 4.07], [8.01, 2.76, 3.02], [4.32, 4.63, 10.2], [4.35, 1.51, 2.49], [6.62, 6.8, 4.38], [9.09, 7.1, 6.29], [10.18, 2.73, 4.83], [1.81, 9.6, 0.2], [8.03, 0.12, 9.01], [6.34, 3.87, 5.8], [1.29, 9.46, 8.18], [8.5, 4.98, 4.55], [4.49, 5.89, 5.6], [5.68, 10.92, 7.6], [3.52, 6.97, 8.42], [7.43, 5.47, 1.8], [9.22, 10.02, 2.7], [0.32, 4.06, 8.14], [1.03, 1.5, 8.54], [0.19, 0.34, 1.38], [7.17, 4.61, 10.21], [4.04, 1.57, 9.26], [8.82, 4.22, 7.19], [5.69, 5.4, 8.03], [0.27, 3.2, 0.33], [11.02, 7.75, 10.67], [2.02, 10.28, 5.58], [0.26, 7.01, 7.97], [6.38, 2.66, 8.55], [0.56, 8.69, 2.49], [2.29, 7.4, 6.01], [10.49, 0.19, 6.8], [3.67, 3.12, 4.72], [8.29, 9.8, 6.77], [5.45, 6.92, 10.94], [5.93, 0.31, 10.66], [3.35, 3.92, 7.68], [6.49, 8.84, 9.33], [2.75, 1.2, 0.41], [6.64, 10.13, 4.72], [9.4, 2.4, 9.24], [8.04, 9.64, 0.25], [1.34, 2.24, 5.99], [5.84, 2.75, 0.67], [4.34, 8.54, 4.27], [9.06, 8.34, 8.92], [2.11, 6.42, 3.44], [2.85, 7.04, 0.46], [3.91, 9.49, 9.58], [6.32, 7.92, 6.85], [4.69, 9.42, 1.17], [2.99, 4.24, 1.55], [6.93, 8.3, 2.27], [1.48, 2.23, 2.72], [1.63, 5.51, 9.84], [5.6, 4.16, 3.22], [4.31, 0.2, 5.17], [4.63, 6.61, 2.47], [11.09, 8.71, 5.28], [10.48, 10.54, 9.84], [6.8, 0.27, 2.29], [0.17, 5.42, 5.78], [9.78, 5.31, 9.95], [9.51, 7.27, 1.7], [8.8, 1.16, 0.69]]}}, "density": {"method": "The volume that VASP's r²SCAN gave after the learned potential's quench.", "known_error": "Against 31 measured amorphous metals it was 3% high on average, and its root-mean-square error in a change was 9%.", "g_per_cm3": 15.8}, "resistivity": {"method": "Calculated by the Kubo–Greenwood formula, in r²SCAN without spin, by our plane-wave PAW DFT code, at 500 eV on a shifted 3×3×3 mesh. The formula's delta function is broadened to a half-width of 0.1 eV at 1/e of its height. The conductivity is averaged over the axes. The structure is VASP's relaxed one, with no thermal motion, so the temperature enters only by the Fermi function. Spin–orbit coupling, localisation beyond the cell, and a real sample's impurities, voids and surfaces are left out.", "known_error": "It narrowly missed our bar on 93 measured amorphous metals with under 40% of Mn, Fe and Co. It was about 10% low on average, and the root-mean-square error of the logarithm was 26% (32% among films), against 53% for one constant. By a split made afterwards, the 71 that are based on transition metals give 21% against 28%, with 83% of clearly different pairs in the right order, where our bar is 85%. All ten that measure over 300 µΩ cm came out at 0.4 to 0.7 of that. Only one of the 93 held nitrogen, and none was a boride or phosphide of an early transition metal.", "at_300_k_microohm_cm": 172.0, "at_other_broadenings_microohm_cm": {"0.05 eV": 175.0, "0.2 eV": 168.0, "0.4 eV": 160.0}, "notes_on_the_results": {"cautions": ["Among the checked alloys that were calculated at 100 to 200 µΩ cm, one constant did as well as this method (22%), so a small difference from another such alloy may not be real."]}}, "density_of_states": {"method": "Our sums over the same levels, in r²SCAN without spin, by our plane-wave PAW DFT code, each broadened by exp(−x²/s²) with s = 0.15 eV, and counting both spins.", "known_error": "It wasn't checked against measurements. A measured Sommerfeld coefficient is larger than the bare one, by the electrons' coupling to vibrations and spins.", "at_the_fermi_level_per_ev_and_atom": 0.47}, "run_times": ["r²SCAN ground state and Kubo–Greenwood sums in our DFT code (97 atoms): 158 s on 16 vCPUs (AMD EPYC)."]}